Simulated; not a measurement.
{"formula": "CsNaLaCl5", "space_group": "C2/c", "property": "band gap", "method": {"name": "HSE06, without phonons or spin–orbit coupling, but for the values that name the coupling", "program": "dft"}, "notes": ["Coordinates of k are in the reciprocal axes of the conventional cell."], "values": {"band_gap_eV": 6.33, "gap_type": "indirect", "valence_top_at": "zone-boundary point k = (0.5, 0.5, −0.5)", "conduction_bottom_at": "Γ", "least_direct_gap_eV": 6.37, "least_direct_gap_at": "Γ", "band_gap_with_spin_orbit_eV": 6.24}, "structure": {"cell": {"a": 8.777, "b": 13.032, "c": 10.219, "beta": 106.81}, "sites": [["Cs", "4e", 0, 0.3504, 0.25], ["Na", "4e", 0, 0.6762, 0.25], ["La", "4a", 0, 0, 0], ["Cl", "4e", 0, 0.087, 0.25], ["Cl", "8f", 0.1046, 0.1937, 0.5972], ["Cl", "8f", 0.1843, 0.4395, 0.9535]], "relaxed_in": "r²SCAN+rVV10", "starting_structure": "a calculated one from the Alexandria database"}, "ground_state": {"method": "r²SCAN+rVV10", "program": "dft", "energy_above_hull_meV_per_atom": 99, "band_gap_eV": 5.14, "magnetic_order": "none"}, "notes_on_the_results": {"notes": ["The gap with spin–orbit coupling is HSE06's, less the 0.09 eV that the coupling takes from the gap in r²SCAN on this structure."], "on_the_method": {"known_error": "In our tests on 19 halides to which it gave over 6 eV, HSE06 was 2 eV narrower than the measured gap on average."}}, "run_times": {"this_property": ["HSE06 single point with band energies (16 atoms, 12 k-points, bands at 4 k-points): 27 s on 16 vCPUs (Intel Xeon).", "r²SCAN single point (16 atoms, 18 k-points): 8 s on 4 vCPUs (Intel Xeon).", "r²SCAN single point (16 atoms, 84 k-points): 14 s on 16 vCPUs (Intel Xeon).", "r²SCAN single point with band energies, 2 runs (16 atoms, 18 k-points): 14 s (bands at 56 k-points) and 19 s (bands at 58 k-points) on 16 vCPUs (Intel Xeon).", "r²SCAN single point with band energies (16 atoms, 18 k-points, bands at 15 k-points): 20 s on 4 vCPUs (Intel Xeon).", "r²SCAN+SOC single point with band energies (16 atoms, 18 k-points, with a search for the band edges over many further k-points): 13 s on 16 vCPUs (AMD EPYC).", "Together these used 25 vCPU-minutes.", "Of these, the runs added for a study of the band edges with spin–orbit coupling (methods run: r²SCAN, r²SCAN+SOC) used 18 vCPU-minutes.", "A calculation may also rest on runs that weren't added for it."]}}